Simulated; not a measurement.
{"formula": "Sr3CaH4Br4", "space_group": "P4mm", "property": "band gap", "method": {"name": "HSE06, without phonons or spin–orbit coupling, but for the values that name the coupling", "program": "dft"}, "caution": "The crystal's structure or ground state is in some doubt; see the notes after the results.", "values": {"band_gap_eV": 4.82, "gap_type": "direct", "valence_top_at": "Γ", "conduction_bottom_at": "Γ", "least_direct_gap_eV": 4.82, "band_gap_with_spin_orbit_eV": 4.79}, "structure": {"cell": {"a": 4.137, "c": 14.478}, "sites": [["Sr", "1a", 0, 0, 0], ["Sr", "1a", 0, 0, 0.4887], ["Sr", "1b", 0.5, 0.5, 0.6799], ["Ca", "1b", 0.5, 0.5, 0.179], ["H", "2c", 0.5, 0, 0.0942], ["H", "2c", 0.5, 0, 0.5845], ["Br", "1a", 0, 0, 0.2567], ["Br", "1a", 0, 0, 0.7628], ["Br", "1b", 0.5, 0.5, 0.4066], ["Br", "1b", 0.5, 0.5, 0.9172]], "relaxed_in": "r²SCAN+rVV10", "starting_structure": "a calculated one, made by putting other elements into a structure from the Materials Project or the Crystallography Open Database and relaxing it with the learned potential PET-OMat"}, "ground_state": {"method": "r²SCAN+rVV10", "program": "dft", "energy_above_hull_meV_per_atom": 11, "band_gap_eV": 4.16, "magnetic_order": "none"}, "notes_on_the_results": {"notes": ["The gap with spin–orbit coupling is HSE06's, less the 0.03 eV that the coupling takes from the gap in r²SCAN on this structure.", "The remaining notes are on the crystal's structure and ground state.", "The crystal's strongest bonds, judged by their lengths, formed layers before its relaxation, and now form a three-dimensional network."], "on_the_method": {"known_error": "In our tests on ten ionic halides to which it gave 4 to 6 eV, HSE06 was 1.1 to 2.6 eV narrower than the measured band gap."}}, "run_times": {"this_property": ["HSE06 single point with band energies (12 atoms, 36 k-points, bands at 5 k-points): 14 s on 16 vCPUs (Intel Xeon).", "r²SCAN single point, 2 runs (12 atoms): 8 s (36 k-points) and 16 s (243 k-points) on 4 vCPUs (Intel Xeon).", "r²SCAN single point with band energies, 2 runs (12 atoms, 36 k-points): 10 s (bands at 8 k-points) and 16 s (bands at 42 k-points) on 4 vCPUs (Intel Xeon).", "r²SCAN+SOC single point with band energies (12 atoms, 36 k-points, with a search for the band edges over many further k-points): 73 s on 16 vCPUs (Intel Xeon).", "Together these used 27 vCPU-minutes.", "Of these, the runs added for a study of the band edges with spin–orbit coupling (methods run: r²SCAN, r²SCAN+SOC) used 23 vCPU-minutes.", "A calculation may also rest on runs that weren't added for it."]}}